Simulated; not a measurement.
{"formula": "Ti6CrRh5", "space_group": "Cmmm", "property": "relaxed structure and formation energy", "method": {"name": "r²SCAN", "program": "dft", "known_error": "On alloys and other crystals with few anions or none in our tests, it missed measured formation enthalpies by 0.05 eV per atom and volumes by 1.5% on average. Its competing phases and elements may have used any of our builds. Put on one zero, their energies agreed within 0.13 meV per atom in nine of ten, but about one magnetic run in fifty ended in another state."}, "notes": ["A learned potential took the relaxation's first steps, and DFT finished it. No distortion of lower symmetry was looked for, except any that an order of spins or orbitals brings, so the crystal may be unstable against one.", "The hull is built from a list of measured and predicted phases of these elements, in the same method. Most of those were relaxed by a learned potential and then loosely by DFT, which in a few left the potential's cell as it was.", "In our tests the cohesive energies of 22 transition metals missed by 0.4 eV per atom on average, and a compound carries its elements' errors in proportion.", "The states at the Fermi level are averaged over about 0.1 eV.", "A label such as Ti1 counts that element's sites, in the structure's order.", "The formation energy is relative to ω-Ti (lower in r²SCAN than its usual form), antiferromagnetic bcc Cr and fcc Rh.", "Our list of phases has no other structure of this formula, so none was compared.", "r²SCAN puts the magnetic metals Cr, Fe and Co too low in energy beside many of their compounds, so one that has been made can seem unstable, most of all where that element is among its competing phases. In our tests, the formation energies of CoSb, Co₂P, Zr₂Co, HfCo₂, FeGe, FeSi and Cr₃Si lay about 0.1 to 0.2 eV per atom above measured ones, but those of Pt's alloys with Cr or Fe (CrPt₃, FePt, FePt₃ and Fe₃Pt) lay about as far below."], "values": {"formation_energy_eV_per_atom": -0.699, "energy_above_hull_meV_per_atom": 11, "cohesive_energy_eV_per_atom": 5.6, "band_gap_eV": 0.0, "states_at_fermi_level_per_eV_per_atom": 0.88, "unenhanced_sommerfeld_coefficient_mJ_per_K2_per_mol_of_atoms": 2.07, "density_g_per_cm3": 8.16, "volume_Å3_per_atom": 14.49, "magnetic_order": "none", "dimensions_of_bonding": 3, "is_polar": false, "nearest_neighbours_Å": {"Ti–Cr": 2.61, "Ti–Rh": 2.64}, "neighbours": {"Ti1": "2 Cr at 2.63 Å, 6 Rh (2 at 2.65, 2 at 2.69 and 2 at 2.70 Å) and 6 Ti (4 at 3.01, 1 at 3.04 and 1 at 3.24 Å)", "Ti2": "1 Cr at 2.61 Å, 7 Rh at 2.64 to 2.71 Å and 6 Ti at 3.01 to 3.18 Å", "Cr": "8 Ti (4 at 2.61 and 4 at 2.63 Å) and 6 Rh (4 at 3.05 and 2 at 3.14 Å)", "Rh1": "8 Ti (4 at 2.64 and 4 at 2.69 Å) and 4 Rh at 3.05 Å", "Rh2": "8 Ti (6 at 2.65 and 2 at 2.67 Å), 4 Rh (2 at 3.01 and 2 at 3.14 Å) and 2 Cr at 3.05 Å", "Rh3": "8 Ti (4 at 2.67, 2 at 2.70 and 2 at 2.71 Å) and 6 Rh (2 at 3.03, 2 at 3.05 and 2 at 3.14 Å)"}, "lowest_mixture_of_other_formulas": [{"formula": "TiRh", "space_group": "Cmcm", "share_of_atoms": 0.667, "formation_energy_eV_per_atom": -0.814, "structure_is_by_analogy": true}, {"formula": "Ti2Rh", "space_group": "I4/mmm", "share_of_atoms": 0.25, "formation_energy_eV_per_atom": -0.667, "structure_is_from": "the Materials Project"}, {"formula": "Cr", "share_of_atoms": 0.083}], "energy_above_that_mixture_meV_per_atom": 11}, "structure": {"cell": {"a": 4.297, "b": 12.901, "c": 6.272}, "sites": [["Ti", "4k", 0, 0, 0.242], ["Ti", "8n", 0, 0.337, 0.2465], ["Cr", "2b", 0.5, 0, 0], ["Rh", "2c", 0.5, 0, 0.5], ["Rh", "4i", 0, 0.1681, 0], ["Rh", "4j", 0, 0.1673, 0.5]], "relaxed_in": "r²SCAN", "before_relaxation": {"source": "a calculated one from the Alexandria database", "space_group": "Cmmm", "cell": {"a": 4.325, "b": 12.965, "c": 6.307}, "sites": [["Ti", "4k", 0, 0, 0.2416], ["Ti", "8n", 0, 0.3373, 0.2461], ["Cr", "2b", 0.5, 0, 0], ["Rh", "2c", 0.5, 0, 0.5], ["Rh", "4i", 0, 0.168, 0], ["Rh", "4j", 0, 0.1671, 0.5]]}}, "notes_on_the_results": {"notes": ["The relaxed crystal is itself among the listed phases, one from Alexandria.", "No lower state came from starting with parallel or opposed spins."]}, "run_times": {"relaxation_and_ground_state": ["The learned potential PET-OMat, first guess at the structure, which DFT may not use (12 atoms): 6 s on 4 vCPUs (Intel Xeon).", "r²SCAN single point, 4 runs (12 atoms): from 17 s (270 k-points, light settings) to 32 s (480 k-points) on 4 vCPUs (AMD EPYC), summing to 86 s.", "r²SCAN single point, 31 runs (spin-polarised, light settings): from 11 s to 26 s (both of those: 12 atoms, 270 k-points) on 16 vCPUs, summing to 8.2 min.", "r²SCAN relaxation, 4 runs (12 atoms): from 10 s (216 k-points, 5 steps) to 42 s (192 k-points, spin-polarised, 8 steps) on 16 vCPUs (AMD EPYC), summing to 1.8 min.", "r²SCAN single point with band energies (12 atoms, 270 k-points, bands at 238 k-points): 14 s on 16 vCPUs (AMD EPYC).", "Together these used 2.8 vCPU-hours."]}}